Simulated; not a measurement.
{"formula": "NiGa", "space_group": "Pm-3m", "property": "surface energy and work function", "of": {"face": "(1 1 1)", "terminations": ["Ni, with Ga at 0.83 Å beneath it as cut", "Ga, with Ni at 0.83 Å beneath it as cut"]}, "method": {"name": "r²SCAN on a slab", "program": "dft", "known_error": "In our r²SCAN tests, work functions were 0.2 eV too low on average and up to 0.7 (37 faces of 16 crystals), and five elements' mean surface energies within 21% of measurement; compounds' are untested."}, "notes": ["The slab has no spin, so any moment that Ni would take up at the face is left out.", "The surface stress is rough: in our test on one face of a metal, it went from 0.8 to 1.9 N/m with the mesh and the thickness.", "The cut breaks 41.8 Ni–Ga (2.49 Å), 20.9 Ga–Ga (2.88 Å) and 20.9 Ni–Ni (2.88 Å) bonds per nm², for the two new faces together.", "The slab's two sides differ, so its energy and stress are their means, and any pair of numbers is in the order of the terminations.", "The slab is bare and stoichiometric. A learned potential (PET-OMat) chose its cut and starting positions, from which r²SCAN relaxed it, with its middle held. A reconstruction may have been missed, and no other thickness was tried.", "The remaining notes are on the crystal's structure and ground state.", "A real form can lie above another if it is made at high pressure or temperature. DFT can also misrank two forms, as r²SCAN puts rutile above anatase, and hcp Co above bcc."], "values": {"mean_surface_energy_J_per_m2": 1.56, "work_function_eV": [4.55, 4.75], "mean_tensile_surface_stress_averaged_over_directions_N_per_m": 2.9, "outer_atoms_move_out_from_slab_middle_A": [{"Ni": -0.3}, {"Ga": 0.0}]}, "structure": {"cell": {"a": 2.878}, "sites": [["Ni", "1a", 0, 0, 0], ["Ga", "1b", 0.5, 0.5, 0.5]], "relaxed_in": "r²SCAN", "starting_structure": "a measured one from the Crystallography Open Database", "slab": {"atoms": 18, "thickness_A": 15.0, "surface_cell": {"a": 4.07, "b": 4.07, "gamma": 60.0}}}, "ground_state": {"method": "r²SCAN", "program": "dft", "energy_above_hull_meV_per_atom": 41, "magnetic_order": "none"}, "notes_on_the_results": {"notes": ["Another cut of this face gives 1.42 J/m².", "Another cut of this face gives 1.63 J/m².", "The remaining notes are on the crystal's structure and ground state.", "The crystal lies 41 meV per atom above another structure of this formula, one built by analogy with a form of NiIn, in space group P6/mmm."]}, "run_times": {"this_property": ["The learned potential PET-OMat, first guess at the structure, which DFT may not use (2 atoms): 10 s on 4 vCPUs (AMD EPYC).", "The learned potential PET-OMat, screening and relaxations of candidate slabs, 3 runs (at most 112 atoms): from 25 s (1 face) to 57 s (7 faces) on 16 vCPUs, summing to 1.8 min.", "r²SCAN relaxation in a fixed cell (16 atoms, 117 k-points, cell with vacuum, 5 steps): 25 s on 4 vCPUs (AMD EPYC 9R45).", "r²SCAN relaxation in a fixed cell, 5 runs (cell with vacuum): from 16 s (20 atoms, 81 k-points, 4 steps) to 94 s (36 atoms, 54 k-points, 6 steps) on 16 vCPUs (AMD EPYC), summing to 3.3 min.", "r²SCAN single point, 6 runs: from 15 s (4 atoms, 4,508 k-points) to 2.2 min (16 atoms, 266 k-points, cell with vacuum) on 4 vCPUs, summing to 4.3 min.", "r²SCAN single point, 5 runs (cell with vacuum): from 16 s (20 atoms, 196 k-points) to 99 s (36 atoms, 112 k-points) on 16 vCPUs (AMD EPYC), summing to 4.1 min.", "Together these used 2.8 vCPU-hours.", "These runs were for 6 cuts of its faces together."]}}